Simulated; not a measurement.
{"formula": "BaScBi3", "space_group": "Pbcm", "property": "plasma frequency and Fermi velocity", "method": {"name": "r²SCAN+rVV10", "program": "The DFT code and BoltzTraP2 26.3.1", "known_error": "In our tests on 28 metals, its plasma frequencies missed the measured ones by 13% in the median and were mostly too high, most of all in the magnets Fe and FeSn, at 1.7 and 2.6 times the measured."}, "notes": ["BoltzTraP2 interpolated the bands from 14904 irreducible k-points. The sums over the Fermi surface are at 300 K, without spin–orbit coupling. The plasma frequency is Drude's, unscreened. All electrons are taken to have one mean free path λ, which isn't calculated. Correlations that make electrons heavier are left out."], "structure": {"cell": {"a": 15.179, "b": 6.386, "c": 6.937}, "sites": [["Ba", "4d", 0.1879, 0.0061, 0.25], ["Sc", "4c", 0.5865, 0.25, 0], ["Bi", "4c", 0.9964, 0.25, 0], ["Bi", "4d", 0.2913, 0.4967, 0.25], ["Bi", "4d", 0.4317, 0.1364, 0.25]], "relaxed_in": "r²SCAN+rVV10", "starting_structure": "a calculated one from the Alexandria database"}, "values": {"plasma_frequency_eV": 3.99, "rms_fermi_velocity_1e5_m_per_s": 6.24, "resistivity_times_mean_free_path_1e-16_ohm_m2": 31.5, "lowest_plasma_frequency_eV": 0.35, "highest_plasma_frequency_eV": 4.9, "resistivity_times_mean_free_path_along_best_axis_1e-16_ohm_m2": 20.3, "resistivity_times_mean_free_path_along_worst_axis_1e-16_ohm_m2": 780}, "ground_state": {"method": "r²SCAN+rVV10", "program": "dft", "energy_above_hull_meV_per_atom": 93, "magnetic_order": "none"}, "notes_on_the_results": {"notes": ["The plasma frequency is 4.90 eV along b, 4.86 along c and 0.35 along a, with a root mean square of 3.99. On their own k-mesh, these sums have 0.52 states per eV and atom at the Fermi level.", "The resistivity times λ is 20.3 × 10⁻¹⁶ Ω m² along c, 22.4 along b and 780 along a, with a harmonic mean of 31.5."]}, "run_times": {"this_property": ["r²SCAN+rVV10 single point with band energies, 33 runs (20 atoms, 72 k-points): from 22 s (bands at 33 k-points) to 7.6 min (bands at 1,197 k-points) on 16 vCPUs, summing to 2.4 h.", "BoltzTraP2, band interpolation and Boltzmann transport, 6 runs (20 atoms, 8 bands): from 3 s (33 irreducible k-points) to 54 s (2,640 irreducible k-points) on 4 vCPUs (AMD EPYC), summing to 86 s.", "BoltzTraP2, band interpolation and Boltzmann transport, 2 runs (20 atoms, 8 bands): 2.8 min (7,182 irreducible k-points) and 15 min (14,904 irreducible k-points) on 32 vCPUs (Intel Xeon).", "Together these used 49 vCPU-hours."]}}